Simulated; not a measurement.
{"formula": "Ba4GaTaO8", "space_group": "Cmmm", "property": "lattice thermal conductivity", "of": {"temperature_K": 600}, "method": {"name": "the phonons' Boltzmann equation with three-phonon, four-phonon and isotope scattering, and wave-like tunnelling between branches, on forces from r²SCAN", "program": "The DFT code, phono3py 4.13 and FourPhonon 1.3, with our own scripts for the force constants", "known_error": "In our test of r²SCAN near 300 K on 7 crystals with such strongly damped phonons, it was typically a factor of 1.4 from the measured value, and mostly too low."}, "notes": ["The crystal is taken as perfectly ordered, and any mixing of its elements on one kind of site, as in a solid solution, would usually lower the conductivity, and greatly if their masses differ widely.", "The conductivity is a mean over directions, for the perfect lattice as it is at 0 K, whether or not that survives to this temperature.", "The force constants were fitted to the forces in 100 randomly displaced supercells, with Born charges found by perturbation theory with r²SCAN.", "The strongest bonds set the cubic forces' share, which says little of a loosely held atom.", "The carriers' medians are weighted by the heat that each mode carries, and that of the free path needn't be the product of the other two. These medians follow whichever modes still carry the heat, so more scattering can raise them.", "Branches are counted from the lowest at each wavevector.", "The phonons' mesh has 486 wavevectors, and a listed mode's share of the heat is that of all its equivalent wavevectors together. The modes nearest Γ also stand for the longer waves that the mesh misses, so their shares, and those of the lowest frequencies, depend on the mesh.", "Tunnelling between branches is in the conductivity, and is left out of the shares of the heat and of the medians.", "An element's sites are numbered in the order in which the structure lists them.", "Wavevectors q are in the reciprocal axes of the conventional cell. After ≡ comes the shortest equivalent one.", "The values leave out spin–orbit coupling.", "The remaining notes are on the crystal's structure and ground state.", "In a wide-gap oxide of Ti, V, Nb, Ta, Mo or W, the gap in r²SCAN is typically 0 to 15% below the measured edge of absorption, by our tests."], "caution": "Some of these results are doubtful; see the notes after them.", "structure": {"cell": {"a": 5.76, "b": 13.257, "c": 5.75}, "sites": [["Ba", "4i", 0, 0.3527, 0], ["Ba", "4j", 0, 0.144, 0.5], ["Ga", "2a", 0, 0, 0], ["Ta", "2c", 0.5, 0, 0.5], ["O", "4i", 0, 0.1483, 0], ["O", "4j", 0, 0.348, 0.5], ["O", "8o", 0.2559, 0, 0.2557]], "relaxed_in": "r²SCAN", "starting_structure": "a calculated one, made by putting other elements into a structure from the Materials Project or the Crystallography Open Database and relaxing it with the learned potential PET-OMat"}, "values": {"conductivity_W_per_m_K": 2.3, "conductivity_by_axis_W_per_m_K": {"a": 2.6, "b": 2.0, "c": 2.5}, "isotopically_pure_conductivity_W_per_m_K": 2.3, "conductivity_in_100_nm_grains_W_per_m_K": 2.0, "conductivity_by_axis_within_one_100_nm_grain_W_per_m_K": {"a": 2.2, "b": 1.5, "c": 2.1}, "frequency_below_which_heat_is_carried_in_100_nm_grains_cm-1": {"50%": 63, "90%": 331}, "percent_of_heat_by_the_lowest_three_branches_in_100_nm_grains": 60, "lattice_thermal_diffusivity_mm2_per_s": 0.93, "isochoric_heat_capacity_MJ_per_m3_K": 2.52, "heat_carriers": {"median_free_path_nm": 14, "median_speed_km_per_s": 2.4, "median_lifetime_ps": 4.9, "percent_of_heat_capacity_that_carries_half_the_heat": 0.83}, "frequency_below_which_heat_is_carried_cm-1": {"50%": 52, "90%": 280}, "percent_of_heat_by_frequency_cm-1": {"0 to 50": 44, "50 to 100": 27, "100 to 150": 9, "150 to 200": 3, "200 to 250": 5, "250 to 300": 3, "300 to 350": 2, "350 to 400": 2, "400 to 450": 2, "over 450": 3}, "percent_of_heat_by_branch": {"1": 23, "2": 24, "3": 21, "4": 1, "5": 1, "6": 1, "7 to 42": 29}, "modes_that_carry_the_most_heat": [{"branch": 2, "at": "q = (0, 1/3, 0)", "equivalent_wavevectors": 2, "frequency_cm-1": 20, "speed_km_per_s": 2.3, "lifetime_ps": 66, "percent_of_heat": 3.3}, {"branch": 3, "at": "q = (0, 1/3, 1/9)", "equivalent_wavevectors": 4, "frequency_cm-1": 52, "speed_km_per_s": 4.5, "lifetime_ps": 9.5, "percent_of_heat": 2.8}, {"branch": 2, "at": "q = (1/9, 1/3, 1/9)", "equivalent_wavevectors": 8, "frequency_cm-1": 35, "speed_km_per_s": 2.8, "lifetime_ps": 15, "percent_of_heat": 2.8}, {"branch": 3, "at": "q = (1/9, 1/3, 0)", "equivalent_wavevectors": 4, "frequency_cm-1": 52, "speed_km_per_s": 4.5, "lifetime_ps": 9.4, "percent_of_heat": 2.8}, {"branch": 1, "at": "q = (1/9, 0, 1/9)", "equivalent_wavevectors": 4, "frequency_cm-1": 23, "speed_km_per_s": 2.7, "lifetime_ps": 29, "percent_of_heat": 2.6}, {"branch": 3, "at": "q = (0, 1/3, 0)", "equivalent_wavevectors": 2, "frequency_cm-1": 43, "speed_km_per_s": 4.9, "lifetime_ps": 10, "percent_of_heat": 2.4}, {"branch": 3, "at": "q = (0, 0, 1/9)", "equivalent_wavevectors": 2, "frequency_cm-1": 33, "speed_km_per_s": 5.0, "lifetime_ps": 14, "percent_of_heat": 2.4}, {"branch": 3, "at": "q = (1/9, 1/3, 1/9)", "equivalent_wavevectors": 8, "frequency_cm-1": 59, "speed_km_per_s": 4.4, "lifetime_ps": 4.9, "percent_of_heat": 2.3}], "heat_capacity_weighted_anharmonic_linewidth_percent_of_frequency": 5.6, "cubic_forces_at_classical_thermal_displacements_percent_of_harmonic": 23, "four_phonon_percent_of_heat_carrying_phonons_scattering": 14, "tunnelling_percent_of_conductivity": 22}, "ground_state": {"method": "r²SCAN", "program": "dft", "energy_above_hull_meV_per_atom": 0, "magnetic_order": "none"}, "notes_on_the_results": {"notes": ["The conductivity would be 13% higher without four-phonon scattering, and unchanged in the relaxation-time approximation.", "Our own correction for the longest sound waves, which phono3py's mesh samples poorly, gives 11% of the conductivity.", "The grains' walls are taken to scatter every phonon. The conductivity in grains includes 0.51 W/(m K) of tunnelling, which was calculated again with the walls' scattering added to the modes' widths. The values by axis within one grain include tunnelling.", "Tunnelling isn't calculated again for the mean values without four-phonon scattering and with one isotope of each element, but is held at 0.51 W/(m K).", "By the fitted force constants, the lowest optical mode at Γ is 84 cm⁻¹, moving the atoms mostly along a, with 83% of its kinetic energy on Ba (60% on Ba1 and 23% on Ba2) and 12% on Ta; and the lowest mode of the waves that double the cell, at the zone-boundary point q = (1, 0, 0) ≡ (0, 1, 0), is 46 cm⁻¹, moving the atoms mostly along a, with 52% of its kinetic energy on Ba (30% on Ba2 and 22% on Ba1), 25% on Ta and 14% on O. A mode can be low because its atoms are heavy, so these shares needn't show which atom is held most loosely.", "At 600 K its phonons are strongly damped. Heat then also shifts their frequencies, which is left out, and can change the value by a third or more.", "A separate calculation of its harmonic spectrum, by frozen waves, found no imaginary mode at its own wavevectors."]}, "run_times": {"this_property": ["Drawing of randomly displaced supercells: 2 s on 4 vCPUs (AMD EPYC).", "r²SCAN single point, 74 runs: from 5 s (70 atoms, 4 k-points) to 19 s (70 atoms, 9 k-points) on 16 vCPUs (AMD EPYC), summing to 13 min.", "r²SCAN single point, 30 runs: from 11 s (42 atoms, 4 k-points) to 24 s (70 atoms, 3 k-points) on 4 vCPUs (AMD EPYC), summing to 8.2 min.", "r²SCAN DFPT permittivity and Born charges with their ground state (14 atoms, 48 k-points, further k-points of its own for the field's response): 20 s on 16 vCPUs (AMD EPYC).", "phono3py and FourPhonon, phonon Boltzmann transport with three-phonon scattering and randomly sampled four-phonon processes, after a fit of force constants to given forces (14 atoms, 486 three-phonon q-points): 7.5 min on 16 vCPUs (AMD EPYC).", "Together these used 6.0 vCPU-hours."]}}